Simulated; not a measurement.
{"formula": "La2Ni3", "space_group": "Cmcm", "property": "electric field gradients and quadrupole couplings", "method": {"name": "r²SCAN", "program": "our DFT code", "known_error": "In our tests on 74 crystals, none a known magnet or with a U, 83 quadrupole couplings lay typically 10% from the measured ones, but small ones can be far off, and in four salts with nearly degenerate d orbitals Fe's Mössbauer splittings were mostly 1.6 to 3 times too large."}, "notes": ["The gradients are for atoms at rest. Vzz is the tensor's principal value of largest size. A coupling is the size of eQVzz/h, for the isotope's tabulated quadrupole moment Q (Stone, IAEA, INDC(NDS)-0833, 2021). A site's number counts its element's sites in the structure's order.", "The gradients are those of the magnetic state, whose order, uneven filling of the orbitals or slight distortion can give a site a gradient or an asymmetry that the structure's symmetry forbids. Where it makes a site's atoms differ, the largest is given. An NQR line leaves out the hyperfine field of that order, which would split it."], "caution": "Some of these results are doubtful; see the notes after them.", "structure": {"cell": {"a": 4.022, "b": 25.275, "c": 4.061}, "sites": [["La", "4c", 0, 0.0686, 0.25], ["La", "4c", 0, 0.8017, 0.25], ["Ni", "4c", 0, 0.3838, 0.25], ["Ni", "4c", 0, 0.4766, 0.25], ["Ni", "4c", 0, 0.6691, 0.25]], "relaxed_in": "r²SCAN", "starting_structure": "a calculated one from the Alexandria database"}, "values": {"sites": {"La1": {"Vzz_1e21_V_per_m2": -8.47, "asymmetry": 0.16, "Vzz_axis": "along a", "isotope": "139La", "quadrupole_coupling_size_MHz": 42.2, "highest_NQR_line_MHz": 9.01}, "La2": {"Vzz_1e21_V_per_m2": -3.61, "asymmetry": 0.25, "Vzz_axis": "along a", "isotope": "139La", "quadrupole_coupling_size_MHz": 18.0, "highest_NQR_line_MHz": 3.83}, "Ni1": {"Vzz_1e21_V_per_m2": -2.65, "asymmetry": 0.73, "isotope": "61Ni", "quadrupole_coupling_size_MHz": 10.4, "highest_NQR_line_MHz": 5.62}, "Ni2": {"Vzz_1e21_V_per_m2": 0.23, "asymmetry": 0.33, "isotope": "61Ni", "quadrupole_coupling_size_MHz": 0.909, "highest_NQR_line_MHz": 0.462}, "Ni3": {"Vzz_1e21_V_per_m2": 3.56, "asymmetry": 0.8, "isotope": "61Ni", "quadrupole_coupling_size_MHz": 13.9, "highest_NQR_line_MHz": 7.66}}}, "ground_state": {"method": "r²SCAN", "program": "our DFT code", "energy_above_hull_meV_per_atom": 12, "magnetic_order": "antiferromagnetic", "kind_of_order_is_decided_in_this_method": false}, "notes_on_the_results": {"notes": ["The gradient at Ni1, Ni2 and Ni3 is less sure than the known error says. In our repeats of gradients over 0.3 × 10²¹ V/m² that passed our other checks, our DFT code's and VASP's sizes differed by over a quarter at 17 of 48 sites of Ni and 12 of 44 of Ir, against 4% of all others.", "At Ni1, Ni2 and Ni3, a coarser mesh of k-points may change the gradient by up to a quarter, or by 0.04 × 10²¹ V/m² where it is small.", "The remaining notes are on the crystal's structure and ground state.", "Another structure of this formula, a measured one (COD 1540869) in space group Cmce, lies 9 meV per atom below the crystal.", "The magnetic order is undecided, since the lowest states are too close to rank with confidence. DFT often gives a metal weak moments that the real one lacks, so this one's may not be real."]}, "run_times": {"this_property": ["Our DFT code, r²SCAN single point with electric field gradients, 2 runs (20 atoms, spin-polarised): 2.5 min (210 k-points) and 3.4 min (448 k-points) on 16 vCPUs (Intel Xeon)."]}}